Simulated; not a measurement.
{"formula": "K4CuZn3F12", "space_group": "Im-3m", "property": "magnetic ground state among collinear orders", "method": {"name": "r²SCAN", "program": "dft", "known_error": "On insulators without a U in our tests, it told rightly whether a magnet has a net moment or is an antiferromagnet in 124 of 135, missed measured ordered moments by 0.4 μB on average, and gave an order to 9 of 22 that really have none. Its competing phases and elements may have used any of our builds. Put on one zero, their energies agreed within 0.13 meV per atom in nine of ten, but about one magnetic run in fifty ended in another state."}, "notes": ["The moments are spins alone, and a site's is that within a sphere whose radius is about 0.4 of its atom's shortest bond.", "A label such as F2 counts that element's sites, in the structure's order."], "caution": "Some of these results are doubtful; see the notes after them.", "structure": {"cell": {"a": 8.09}, "sites": [["K", "8c", 0.25, 0.25, 0.25], ["Cu", "2a", 0, 0, 0], ["Zn", "6b", 0, 0.5, 0.5], ["F", "12d", 0.25, 0, 0.5], ["F", "12e", 0.2496, 0, 0]], "relaxed_in": "r²SCAN", "starting_structure": "a calculated one from the Alexandria database"}, "values": {"magnetic_order": "antiferromagnetic", "kind_of_order_is_decided_in_this_method": false, "net_moment_μB_per_formula_unit": 0.0, "site_moments_μB": {"Cu": [0.78, -0.78], "F2": [0.06, -0.06, 0.02, -0.02]}, "list_of_orders_from_another_structure_or_filling": [{"order": "the ground state's order (spins opposed in half of the Cu–Cu pairs at 7.01 Å)", "energy_meV_per_magnetic_atom": -0.4}, {"order": "spins opposed in all of the Cu–Cu pairs at 7.01 Å", "energy_meV_per_magnetic_atom": -0.1}, {"order": "parallel spins", "energy_meV_per_magnetic_atom": 0}]}, "ground_state": {"method": "r²SCAN", "program": "dft", "energy_above_hull_meV_per_atom": 11}, "notes_on_the_results": {"notes": ["By their coarse meshes of k-points, the list's energies can be several meV off.", "The runs in the list of orders had another structure, spin state or filling of the orbitals than the ground state, so their energies don't measure the coupling of its spins.", "The magnetic order is undecided, since the lowest states are too close to rank with confidence. One of them has a net moment of 1.0 μB per formula unit, and the values are for another. Spins are opposed in half of the Cu–Cu pairs at 7.01 Å and in 2/3 at 8.09 Å. The spins form alternating (110) layers, 5.7 Å apart. With its spins parallel, the net moment is 1.00 μB per formula unit, which counts the spin outside the spheres too. The spins lie 7.0 Å or more apart and hardly couple, so they would be paramagnetic at all but the lowest temperatures.", "This is the lowest state found from 11 collinear starts. The list's distances and energies, per Cu, are from rougher runs with fewer k-points, on one structure close to the final one. With the two compared states relaxed and with the full k-points, this state lies 0.4 meV per Cu below parallel spins. In the rougher runs, an opposed order at −0.4 meV per Cu has a gap in r²SCAN that is 0.10 eV wider than parallel spins'.", "Parallel spins gain 239 meV per Cu on leaving the crystal's symmetry, under which the electrons share a degenerate level's orbitals equally. That comes from filling some of those orbitals rather than others, together with the distortion, and mostly from the filling if the atoms hardly move. The comparison of the orders allows for it.", "A distortion to a lower symmetry strains the crystal by up to 1.2% and shifts atoms by up to 0.09 Å, which is averaged out in the structure that is given. Before that averaging, Cu has 6 F (2 at 1.91 and 4 at 2.08 Å).", "Without a U, the gap in r²SCAN of a compound with moments on an open d shell can be several times too narrow."]}}